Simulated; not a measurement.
{"formula": "HfNiSi", "space_group": "F-43m", "property": "lattice thermal conductivity", "of": {"temperature_K": 300}, "method": {"name": "the phonons' Boltzmann equation with three-phonon, four-phonon and isotope scattering, and wave-like tunnelling between branches, on forces from r²SCAN", "program": "The DFT code, phono3py 4.13 and FourPhonon 1.3, with our own scripts for the force constants", "known_error": "In our test of r²SCAN near 300 K on 44 crystals that are bonded in three dimensions, it lay typically 13% above single crystals' measured values and 50% above polycrystals', and one in ten was off by a factor of 2."}, "notes": ["The conductivity is a mean over directions, for the perfect lattice as it is at 0 K, whether or not that survives to this temperature.", "The force constants were fitted to the forces in 78 randomly displaced supercells, with Born charges found by perturbation theory with r²SCAN.", "The strongest bonds set the cubic forces' share, which says little of a loosely held atom.", "The carriers' medians are weighted by the heat that each mode carries, and that of the free path needn't be the product of the other two. These medians follow whichever modes still carry the heat, so more scattering can raise them.", "Branches are counted from the lowest at each wavevector.", "The phonons' mesh has 4,913 wavevectors, and a listed mode's share of the heat is that of all its equivalent wavevectors together. The modes nearest Γ also stand for the longer waves that the mesh misses, so their shares, and those of the lowest frequencies, depend on the mesh.", "The grains' walls are taken to scatter every phonon.", "The crystal is taken as perfectly ordered, and any mixing of its elements on one kind of site, as in a solid solution, would usually lower the conductivity, and greatly if their masses differ widely.", "Wavevectors q are in the reciprocal axes of the conventional cell.", "The values leave out spin–orbit coupling.", "The remaining notes are on the crystal's structure and ground state.", "In an intermetallic compound, boride, carbide or silicide of a transition metal, the gap in r²SCAN can be too wide as well as too narrow."], "caution": "The crystal's structure or ground state is in some doubt; see the notes after the results.", "values": {"conductivity_W_per_m_K": 29, "isotopically_pure_conductivity_W_per_m_K": 30, "conductivity_in_100_nm_grains_W_per_m_K": 8.8, "frequency_below_which_heat_is_carried_in_100_nm_grains_cm-1": {"50%": 88, "90%": 138}, "percent_of_heat_by_the_lowest_three_branches_in_100_nm_grains": 98, "lattice_thermal_diffusivity_mm2_per_s": 12, "isochoric_heat_capacity_MJ_per_m3_K": 2.34, "heat_carriers": {"median_free_path_nm": 440, "median_speed_km_per_s": 3.1, "median_lifetime_ps": 130, "percent_of_heat_capacity_that_carries_half_the_heat": 0.53}, "frequency_below_which_heat_is_carried_cm-1": {"50%": 49, "90%": 107}, "percent_of_heat_by_frequency_cm-1": {"0 to 40": 40, "40 to 60": 20, "60 to 80": 17, "80 to 100": 8, "100 to 120": 9, "120 to 140": 3, "over 140": 3}, "percent_of_heat_by_branch": {"1": 26, "2": 33, "3": 41, "4": 0, "5": 0, "6": 0, "7 to 9": 0}, "modes_that_carry_the_most_heat": [{"branch": 3, "at": "q = (1/17, 1/17, 1/17)", "equivalent_wavevectors": 8, "frequency_cm-1": 34, "speed_km_per_s": 5.6, "lifetime_ps": 540, "percent_of_heat": 14.9}, {"branch": 3, "at": "q = (2/17, 0, 0)", "equivalent_wavevectors": 6, "frequency_cm-1": 38, "speed_km_per_s": 5.4, "lifetime_ps": 240, "percent_of_heat": 4.2}, {"branch": 3, "at": "q = (3/17, 1/17, 1/17)", "equivalent_wavevectors": 24, "frequency_cm-1": 62, "speed_km_per_s": 5.1, "lifetime_ps": 86, "percent_of_heat": 4.2}, {"branch": 2, "at": "q = (4/17, 2/17, 0)", "equivalent_wavevectors": 24, "frequency_cm-1": 48, "speed_km_per_s": 3.0, "lifetime_ps": 240, "percent_of_heat": 3.5}, {"branch": 2, "at": "q = (2/17, 2/17, 0)", "equivalent_wavevectors": 12, "frequency_cm-1": 31, "speed_km_per_s": 3.2, "lifetime_ps": 340, "percent_of_heat": 3.5}, {"branch": 3, "at": "q = (2/17, 2/17, 0)", "equivalent_wavevectors": 12, "frequency_cm-1": 53, "speed_km_per_s": 5.2, "lifetime_ps": 120, "percent_of_heat": 3.5}, {"branch": 1, "at": "q = (3/17, 1/17, 1/17)", "equivalent_wavevectors": 24, "frequency_cm-1": 36, "speed_km_per_s": 3.0, "lifetime_ps": 190, "percent_of_heat": 3.3}, {"branch": 2, "at": "q = (3/17, 1/17, 1/17)", "equivalent_wavevectors": 24, "frequency_cm-1": 36, "speed_km_per_s": 3.1, "lifetime_ps": 180, "percent_of_heat": 3.1}], "heat_capacity_weighted_anharmonic_linewidth_percent_of_frequency": 0.47, "cubic_forces_at_classical_thermal_displacements_percent_of_harmonic": 11, "four_phonon_percent_of_heat_carrying_phonons_scattering": 3, "tunnelling_percent_of_conductivity": 0}, "structure": {"cell": {"a": 5.753}, "sites": [["Hf", "4a", 0, 0, 0], ["Ni", "4c", 0.25, 0.25, 0.25], ["Si", "4b", 0.5, 0.5, 0.5]], "relaxed_in": "r²SCAN", "starting_structure": "a guess, made by putting other elements into another crystal's structure, and relaxing or resizing it with learned potentials"}, "ground_state": {"method": "r²SCAN", "program": "dft", "energy_above_hull_meV_per_atom": 64, "magnetic_order": "none"}, "notes_on_the_results": {"notes": ["The conductivity would be 4% higher without four-phonon scattering, and 2% lower in the relaxation-time approximation.", "Our own correction for the longest sound waves, which phono3py's mesh samples poorly, gives 14% of the conductivity.", "By the fitted force constants, the lowest optical mode at Γ is 244 cm⁻¹, with 65% of its kinetic energy on Ni and 30% on Hf; and the lowest mode of the waves that double the cell, at L, is 108 cm⁻¹, moving the atoms mostly across the wavevector, with 80% of its kinetic energy on Hf and 19% on Ni. A mode can be low because its atoms are heavy, so these shares needn't show which atom is held most loosely.", "A separate calculation of its harmonic spectrum, by frozen waves, found no imaginary mode at its own wavevectors.", "The remaining notes are on the crystal's structure and ground state.", "The crystal lies 64 meV per atom above another structure of this formula, one from the Materials Project in space group Pnma."]}, "run_times": {"this_property": ["Drawing of randomly displaced supercells: 1 s on 4 vCPUs (AMD EPYC).", "r²SCAN single point, 78 runs: from 28 s (18 atoms, 18 k-points) to 79 s (30 atoms, 18 k-points) on 4 vCPUs (Intel Xeon), summing to 60 min.", "r²SCAN single point, 4 runs (30 atoms): from 33 s (36 k-points) to 47 s (48 k-points) on 16 vCPUs (Intel Xeon), summing to 2.6 min.", "r²SCAN DFPT permittivity and Born charges with their ground state (3 atoms, 8×8×8 k-mesh, further k-points of its own for the field's response): 15 s on 4 vCPUs (Intel Xeon).", "phono3py and FourPhonon, phonon Boltzmann transport with three-phonon scattering and randomly sampled four-phonon processes, after a fit of force constants to given forces (3 atoms, 4,913 three-phonon q-points): 67 s on 16 vCPUs (AMD EPYC).", "Together these used 5.0 vCPU-hours."]}}